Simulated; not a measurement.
{"material": "amorphous Si₇₁Y₂₉ oxynitride with 39% N", "family": "silicate glasses and oxynitrides", "design": {"base": "Si", "second": "Y", "second_percent": 29, "third": null, "third_percent": 0, "fourth": null, "fourth_percent": 0, "nitrogen": 39}, "nominal_atomic_percent": {"N": 23.72, "O": 37.1, "Si": 27.82, "Y": 11.36}, "method": "One cell of this glass, which learned potentials quenched from the melt and DFT then relaxed. One cell's values scatter about the glass's. Springs kept the hot anions from pairing. So fast a quench leaves more disorder than a real glass has, and the composition may really crystallise or unmix. VASP then calculated the cells in r²SCAN+rVV10 at one k-point, without spin. A learned potential proposes how the ions follow a strain or a field, and directions in which it slides are pinned. That can leave one cell's modulus a fifth too high. The moduli are Voigt's averages, an upper bound. Neighbours are counted within 1.32 times the cation's usual distance to its three nearest anions, and their means are over the cations. The mean bond length averages each kind of bond's median. The formation energy is from the elements' crystals and molecules, with no correction. The electrons' responses are plain r²SCAN's. The spectrum is of independent electrons on a finer mesh, with the empty bands raised by HSE06's shift. Tauc's line is fitted where α is 30,000 to 200,000 per cm, and no gap is given where it ends well below the cells' lowest transitions. The index is at 633 nm, from ε∞ in a finite field, with that spectrum's dispersion.", "check_against_measurements": {"summary": "Against measurements on dense films and bulk glasses of oxides and oxynitrides, this method's mean error, and its root-mean-square error in a change, were: density 1% low and 5% (45 cases); Young's modulus 18% low and 21% (29 cases); index 1% high and 3% (34 cases); dielectric constant κ 3% low and 37% (76 cases); Tauc gap 13% low and 23% (31 cases, and 1 with no value). Over amorphous materials of all sorts, they were 1% high and 2% for 50 bond lengths, and 1% high and 13% for 53 coordination numbers. No formation energy or thermal conductivity was compared.", "properties": {"density": {"bar": "met", "least_change_taken_as_resolved": "12%"}, "Young's modulus": {"bar": "missed, with an error in a change of 21% (23% among films), against a bar of 11% and 64% for predicting no change", "least_change_taken_as_resolved": "26%"}, "refractive index": {"bar": "missed, with an error in a change of 4.1% among films, against a bar of 3.5% and 19% for predicting no change", "least_change_taken_as_resolved": "7%"}, "dielectric constant κ": {"bar": "missed, with an error in a change of 37% (45% among films), against a bar of 15% and 90% for predicting no change", "least_change_taken_as_resolved": "45%"}, "Tauc gap": {"bar": "missed, with an error in a change of 23%, against a bar of 9% and 39% for predicting no change", "least_change_taken_as_resolved": "26%"}, "mean bond length": {"bar": "missed, with an error in a change of 2.7% among films, against a bar of 2% and 22% for predicting no change", "least_change_taken_as_resolved": "4%"}, "mean coordination number": {"bar": "missed, with an error in a change of 13% (15% among films), against a bar of 10% and 69% for predicting no change", "least_change_taken_as_resolved": "17%"}}}, "atoms_in_the_cell": {"N": 23, "O": 36, "Si": 27, "Y": 11}, "density_g_per_cm3": 3.407, "youngs_modulus_gpa": 121.803, "mean_coordination": 4.737, "mean_bond_length_angstrom": 1.956, "formation_energy_ev_per_atom": -2.426, "static_dielectric_constant": 8.857, "refractive_index": 1.824, "tauc_gap_ev": 5.137, "bulk_modulus_gpa": 93.755, "shear_modulus_gpa": 47.451, "electronic_dielectric_constant": 3.247, "hse06_gap_between_levels_at_gamma_ev": 4.273, "failures": [], "structure_from_the_learned_potential": {"cubic_cell_side_angstrom": 10.846, "positions_angstrom": {"N": [[5.948, 4.693, 1.519], [1.468, 6.335, 1.426], [8.405, 0.926, 6.132], [9.864, 0.098, 3.78], [4.004, 10.338, 3.469], [1.124, 3.966, 2.33], [6.108, 2.994, 6.174], [6.501, 7.336, 0.235], [8.778, 3.725, 6.655], [10.64, 2.633, 4.435], [1.753, 7.734, 10.048], [10.44, 5.479, 3.674], [6.906, 9.339, 2.271], [3.497, 0.63, 1.027], [1.159, 1.604, 10.33], [10.417, 5.035, 0.095], [0.926, 6.557, 7.16], [6.74, 10.128, 10.458], [8.384, 5.939, 1.766], [2.856, 8.687, 1.83], [2.205, 4.333, 10.36], [6.955, 9.59, 7.585], [2.529, 6.075, 3.961]], "O": [[3.816, 3.616, 3.454], [1.479, 8.517, 5.108], [5.184, 0.523, 8.557], [8.81, 8.779, 0.2], [1.683, 9.12, 7.671], [3.433, 7.503, 6.557], [9.922, 8.736, 6.892], [3.542, 1.395, 5.27], [5.703, 0.176, 5.707], [2.79, 10.329, 9.58], [6.645, 5.611, 6.817], [7.868, 5.188, 4.506], [5.667, 8.212, 4.866], [7.927, 4.0, 10.638], [8.004, 2.475, 4.328], [4.725, 5.119, 5.255], [9.411, 0.847, 9.393], [9.247, 3.455, 2.07], [8.478, 7.561, 3.877], [1.305, 3.419, 8.025], [9.219, 6.295, 6.536], [6.184, 6.921, 2.962], [4.999, 8.687, 9.129], [10.674, 8.877, 2.357], [2.186, 3.826, 5.367], [4.225, 4.166, 7.633], [3.916, 6.793, 0.158], [3.271, 2.094, 9.343], [9.71, 7.374, 9.003], [10.168, 0.436, 1.077], [0.262, 9.897, 9.87], [1.446, 0.154, 2.646], [5.624, 1.545, 3.424], [5.011, 6.307, 8.796], [7.719, 9.496, 4.894], [6.003, 2.172, 0.301]], "Si": [[10.452, 3.727, 3.153], [2.538, 7.515, 0.715], [1.662, 9.221, 9.28], [8.131, 5.171, 6.181], [5.423, 4.465, 6.619], [2.777, 0.879, 10.396], [1.84, 7.912, 6.568], [1.257, 5.676, 2.985], [6.514, 3.609, 0.446], [10.623, 0.63, 10.373], [3.27, 4.706, 4.535], [7.225, 10.465, 6.102], [1.113, 4.76, 0.689], [9.048, 4.583, 0.851], [5.967, 10.073, 8.984], [4.737, 0.619, 4.447], [2.932, 10.324, 2.143], [5.152, 7.3, 10.065], [10.691, 10.493, 2.384], [9.328, 1.438, 4.563], [7.267, 8.898, 0.667], [1.807, 2.957, 9.481], [7.746, 2.526, 6.06], [10.211, 7.242, 7.491], [6.903, 8.395, 3.711], [6.65, 6.251, 1.564], [8.819, 6.049, 3.423]], "Y": [[6.024, 3.655, 3.661], [10.066, 8.938, 4.677], [2.119, 2.153, 3.71], [5.552, 7.724, 7.013], [0.25, 4.26, 6.358], [8.907, 9.634, 8.913], [4.282, 1.876, 7.31], [5.727, 0.363, 1.487], [2.781, 5.768, 8.722], [3.568, 8.111, 4.03], [10.418, 7.406, 0.289]]}}, "structure_relaxed_by_dft": {"cubic_cell_side_angstrom": 10.869, "positions_angstrom": {"N": [[5.917, 4.729, 1.525], [1.482, 6.344, 1.411], [8.412, 0.926, 6.117], [9.868, 0.075, 3.769], [4.007, 10.338, 3.493], [1.126, 3.978, 2.318], [6.125, 3.004, 6.19], [6.498, 7.375, 0.271], [8.8, 3.732, 6.651], [10.655, 2.616, 4.416], [1.729, 7.775, 10.077], [10.46, 5.485, 3.672], [6.934, 9.379, 2.298], [3.487, 0.647, 1.063], [1.163, 1.625, 10.345], [10.426, 5.045, 0.092], [0.934, 6.583, 7.192], [6.726, 10.158, 10.499], [8.383, 5.935, 1.777], [2.909, 8.688, 1.821], [2.188, 4.363, 10.345], [6.971, 9.626, 7.621], [2.542, 6.08, 3.948]], "O": [[3.818, 3.607, 3.465], [1.499, 8.522, 5.125], [5.171, 0.523, 8.567], [8.817, 8.802, 0.201], [1.714, 9.15, 7.688], [3.455, 7.501, 6.594], [9.952, 8.763, 6.914], [3.543, 1.393, 5.287], [5.713, 0.155, 5.724], [2.792, 10.361, 9.641], [6.669, 5.624, 6.812], [7.886, 5.2, 4.516], [5.691, 8.238, 4.895], [7.902, 4.032, 10.676], [8.014, 2.479, 4.314], [4.731, 5.117, 5.259], [9.41, 0.859, 9.429], [9.273, 3.459, 2.056], [8.502, 7.573, 3.88], [1.325, 3.375, 8.006], [9.258, 6.313, 6.542], [6.193, 6.952, 2.983], [5.009, 8.709, 9.154], [10.706, 8.876, 2.351], [2.173, 3.84, 5.363], [4.241, 4.198, 7.653], [3.896, 6.792, 0.075], [3.289, 2.11, 9.388], [9.718, 7.398, 9.025], [10.244, 0.424, 1.074], [0.26, 9.952, 9.854], [1.458, 0.118, 2.672], [5.619, 1.537, 3.455], [5.102, 6.322, 8.812], [7.756, 9.494, 4.934], [6.0, 2.185, 0.345]], "Si": [[10.477, 3.727, 3.145], [2.543, 7.529, 0.702], [1.665, 9.259, 9.301], [8.163, 5.186, 6.188], [5.441, 4.479, 6.627], [2.782, 0.897, 10.444], [1.861, 7.927, 6.593], [1.261, 5.684, 2.975], [6.481, 3.641, 0.449], [10.651, 0.649, 10.385], [3.27, 4.713, 4.538], [7.244, 10.484, 6.124], [1.109, 4.771, 0.672], [9.055, 4.591, 0.846], [5.969, 10.107, 9.014], [4.738, 0.597, 4.474], [2.945, 10.326, 2.158], [5.188, 7.322, 10.085], [10.727, 10.497, 2.391], [9.337, 1.428, 4.544], [7.278, 8.941, 0.689], [1.813, 2.969, 9.486], [7.764, 2.534, 6.057], [10.237, 7.263, 7.513], [6.933, 8.42, 3.732], [6.651, 6.272, 1.584], [8.839, 6.053, 3.427]], "Y": [[6.025, 3.644, 3.66], [10.09, 8.937, 4.694], [2.12, 2.147, 3.705], [5.594, 7.748, 7.039], [0.244, 4.255, 6.38], [8.924, 9.664, 8.942], [4.268, 1.891, 7.329], [5.729, 0.369, 1.512], [2.851, 5.814, 8.755], [3.613, 8.098, 4.034], [10.431, 7.424, 0.296]]}}, "run_times": ["melt and quench on the learned potential PET-MAD-S 1.6, 6 runs (97 atoms): 9,827 to 10,267 s each on 4 vCPUs (AMD EPYC).", "r²SCAN+rVV10 relaxation in VASP, 6 runs (97 atoms): 265 to 501 s each on 16 vCPUs (AMD EPYC, Intel Xeon).", "r²SCAN response to a field in VASP, 4 runs (97 atoms): 744 to 1,612 s each on 16 vCPUs (AMD EPYC, Intel Xeon).", "r²SCAN+rVV10 force constants in VASP, 4 runs (97 atoms): 386 to 659 s each on 16 vCPUs (AMD EPYC, Intel Xeon).", "r²SCAN+rVV10 elastic constants in VASP, 6 runs (97 atoms): 555 to 959 s each on 16 vCPUs (AMD EPYC, Intel Xeon).", "HSE06 levels in VASP, 4 runs (97 atoms): 99 to 200 s each on 16 vCPUs (AMD EPYC, Intel Xeon).", "r²SCAN optical spectrum in VASP, 4 runs (97 atoms): 373 to 666 s each on 16 vCPUs (AMD EPYC, Intel Xeon)."]}